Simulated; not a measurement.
{"formula": "Ba2Ca3Sb4", "space_group": "P2_1/c", "property": "Mössbauer parameters", "of": {"nucleus": "121Sb"}, "method": {"name": "r²SCAN+rVV10", "program": "dft", "known_error": "In our tests its isomer shifts missed 16 measured ones by 0.5 mm/s on average, and its quadrupole couplings missed 83 measured ones of various elements, three of them Sb's, by 10% in the median."}, "notes": ["The parameters are for atoms at rest. Velocities are for the γ ray of 37.13 keV. The coupling is eQVzz, for the ground level's tabulated quadrupole moment Q of −543 mb (Stone, IAEA, INDC(NDS)-0833, 2021). A site's number counts its element's sites in the structure's order.", "The isomer shift is against InSb, from the density at the nucleus by a straight line that is fitted to the measured shifts of 16 sites. In our tests that line put InSb itself at +0.47 mm/s, and not at zero. How well it ranks similar crystals hasn't been tested.", "Spin–orbit coupling is left out, which can move the gradients at and beside Sb. In our tests it moved some heavy elements' by next to nothing, and Bi's in Bi₂Se₃ by over half.", "Where the asymmetry is near 1, the signs and Vzz's axis say little.", "The remaining notes are on the crystal's structure and ground state.", "Without spin–orbit coupling, a narrow gap in r²SCAN+rVV10 of a compound of Sb, Te, Hg or Tl can be too wide as well as too narrow."], "caution": "Some of these results are doubtful; see the notes after them.", "values": {"sites": {"Sb1": {"isomer_shift_mm_per_s": 1.27, "quadrupole_coupling_mm_per_s": 3.63, "Vzz_1e21_V_per_m2": 8.29, "asymmetry": 0.98}, "Sb2": {"isomer_shift_mm_per_s": 0.51, "quadrupole_coupling_mm_per_s": -19.32, "Vzz_1e21_V_per_m2": 44.1, "asymmetry": 0.04, "Vzz_axis": "towards a neighbouring Sb"}}, "mean_isomer_shift_mm_per_s": 0.89}, "structure": {"cell": {"a": 8.249, "b": 9.085, "c": 8.543, "beta": 108.26}, "sites": [["Ba", "4e", 0.3043, 0.1751, 0.4438], ["Ca", "2a", 0, 0, 0], ["Ca", "4e", 0.2321, 0.6434, 0.2156], ["Sb", "4e", 0.0118, 0.6487, 0.8397], ["Sb", "4e", 0.4176, 0.5378, 0.6259]], "relaxed_in": "r²SCAN+rVV10", "starting_structure": "a guess, made by putting other elements into another crystal's structure, and relaxing or resizing it with learned potentials"}, "ground_state": {"method": "r²SCAN+rVV10", "program": "dft", "energy_above_hull_meV_per_atom": 0, "magnetic_order": "none"}, "notes_on_the_results": {"notes": ["At Sb1 the asymmetry is so near 1 that the quadrupole coupling and Vzz have no sign.", "By Löwdin's projections, Sb1's valence shell holds 1.54 s and 4.10 p electrons, of which the p orbital along the axis of Vzz holds 1.33 electrons, and the two across it 1.39 each on average; Sb2's valence shell holds 1.59 s and 3.86 p electrons, of which the p orbital along the axis of Vzz holds 0.96 electrons, and the two across it 1.45 each on average. These counts move charge from anions to cations, so they compare only between sites with like neighbours, and to about 0.03 electron. In our tests such counts followed large changes of a gradient, but not always those of about 10%. In a few test crystals an s electron was worth about −19 mm/s of shift, and a p electron +1."]}, "run_times": {"this_property": ["r²SCAN+rVV10 single point with electric field gradients (18 atoms, 60 k-points): 18 s on 16 vCPUs (AMD EPYC).", "r²SCAN+rVV10 single point (18 atoms, 60 k-points): 30 s on 16 vCPUs (AMD EPYC).", "Together these used 13 vCPU-minutes."]}}